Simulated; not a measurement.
{"formula": "C8H16N2O8S2", "space_group": "P-1", "property": "refractive index and optical absorption", "method": {"name": "r²SCAN+rVV10 by independent particles, moved to HSE06's gap, without excitons, local fields, phonons or spin–orbit coupling", "program": "dft", "known_error": "In our tests on three crystals of molecules or rare-gas atoms the refractive index was 6 to 9% too high, partly because their relaxed cells are denser than the measured ones."}, "notes": ["The onsets rest on HSE06's gap, which is too narrow in such crystals, and leave out excitons, which lower a real edge and so take back much of that error, or reverse it. In our two tests, that gap lay 0.3 and 0.4 eV above the measured edge of absorption.", "Coordinates of k are in the reciprocal axes of the conventional cell.", "The remaining notes are on the crystal's structure and ground state.", "In a crystal of molecules, the gap in r²SCAN+rVV10 was typically 35 to 45% narrower than by G₀W₀ in our tests."], "structure": {"cell": {"a": 5.23, "b": 6.452, "c": 10.194, "alpha": 88.34, "beta": 77.26, "gamma": 70.9}, "sites": [["C", "2i", 0.0484, 0.0066, 0.2218], ["C", "2i", 0.069, 0.1951, 0.1321], ["C", "2i", 0.1348, 0.4141, 0.5132], ["C", "2i", 0.3264, 0.8825, 0.2554], ["H", "2i", 0.0062, 0.1141, 0.8297], ["H", "2i", 0.1223, 0.3143, 0.1847], ["H", "2i", 0.1532, 0.7766, 0.6128], ["H", "2i", 0.1695, 0.0323, 0.5828], ["H", "2i", 0.2327, 0.1301, 0.0425], ["H", "2i", 0.2626, 0.4585, 0.8938], ["H", "2i", 0.3651, 0.8677, 0.6756], ["H", "2i", 0.5037, 0.6693, 0.3761], ["O", "2i", 0.2265, 0.2319, 0.4508], ["O", "2i", 0.2395, 0.4755, 0.5992], ["O", "2i", 0.3056, 0.7623, 0.3599], ["O", "2i", 0.4551, 0.1107, 0.8148], ["N", "2i", 0.1724, 0.9145, 0.654], ["S", "2i", 0.2598, 0.6637, 0.9164]], "relaxed_in": "r²SCAN+rVV10", "starting_structure": "a measured one from the Crystallography Open Database"}, "values": {"refractive_index_at_long_wavelengths": 1.67, "electronic_permittivity": 2.78, "refractive_index_at_589_nm": 1.69, "refractive_index_at_589_nm_by_polarisation": {"at 44° from c": 1.66, "at 36° from b": 1.68, "at 46° from a": 1.72}, "birefringence_at_long_wavelengths": 0.059, "birefringence_at_589_nm": 0.06, "abbe_number": 51, "onset_of_direct_absorption_at_1_per_μm_eV": 5.62, "onset_above_band_gap_eV": 0.9, "onset_of_direct_absorption_at_10_per_μm_eV": 6.6, "direct_absorption_at_589_nm_per_μm": 0, "efficiency_of_an_ideal_solar_cell_0.5_μm_thick_by_direct_absorption_percent": 0.0}, "ground_state": {"method": "r²SCAN+rVV10", "program": "dft", "energy_above_hull_meV_per_atom": 130, "magnetic_order": "none"}, "notes_on_the_results": {"notes": ["Every transition is moved up by 1.06 eV, which makes the least direct gap 4.74 eV, as in HSE06. That is also its band gap, to within 0.02 eV.", "The transition across r²SCAN+rVV10's least direct gap, at the zone-boundary point k = (0.5, 0.5, 0), is forbidden or nearly so: its Kane energy 2|p|²/m is under 0.01 eV. The first transition at that point whose mean Kane energy is 1 eV or more lies 1.83 eV higher.", "Direct absorption that is under 1 per μm, but can still matter in a thick piece, begins at the least direct gap of 4.74 eV.", "Some polarisation reaches 1 per μm at 5.56 eV, and at 5.73 eV all of them do, a spread of 0.17 eV. The first polarisation lies at 47° from b and the last at 17° from c, 70° apart.", "Up to 12 eV, the mean ε₂, smoothed by 0.1 eV, has 5 peaks, of which the lowest in energy and the most prominent are 0.29 at 6.1 eV, 2.2 at 6.8 eV, 2.3 at 8.5 eV and 2.8 at 10.0 eV."]}, "run_times": {"this_property": ["HSE06 single point with band energies (36 atoms, 18 k-points, bands at 6 k-points): 17 s on 16 vCPUs (AMD EPYC).", "r²SCAN+rVV10 single point with independent-particle optics (36 atoms, 72 k-points, 141 bands, k·p interpolation between the k-points): 29 s on 16 vCPUs (AMD EPYC).", "r²SCAN+rVV10 single point with independent-particle optics (36 atoms, 72 k-points, 1 k-point for the optics, 53 empty bands): 19 s on 16 vCPUs (AMD EPYC).", "Together these used 17 vCPU-minutes."]}}